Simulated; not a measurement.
{"formula": "YAg2GaS4", "space_group": "P1", "property": "point defect", "of": {"defect": "F on S's site", "site": ["S", "1a", 0.8793, 0.3556, 0.2738]}, "method": {"name": "r²SCAN supercell at one k-point, searched from several starting structures in PBEsol, corrected for its size, and set against HSE06's band edges", "program": "VASP 6.6.1, with our DFT code for the band edges and the permittivity, and pydefect 0.10.1 for the correction"}, "notes": ["Only the nearest neighbours are listed, so longer bonds may be left out.", "The remaining notes are on the crystal's structure and ground state.", "r²SCAN puts Cu's and Ag's filled d levels too high, so such a compound's gap is typically 0.6 to 1.1 eV too narrow, and can close."], "caution": "Some of these results are doubtful; see the notes after them.", "structure": {"cell": {"a": 7.535, "b": 7.786, "c": 7.801, "alpha": 103.25, "beta": 109.99, "gamma": 112.96}, "sites": [["Ag", "1a", 0, 0, 0], ["Ag", "1a", 0.2212, 0.9388, 0.4368], ["Ag", "1a", 0.4782, 0.1818, 0.1636], ["Ag", "1a", 0.7244, 0.4127, 0.9578], ["Y", "1a", 0.3793, 0.5927, 0.9736], ["Y", "1a", 0.8565, 0.0787, 0.4417], ["Ga", "1a", 0.4332, 0.5495, 0.5205], ["Ga", "1a", 0.9695, 0.5799, 0.5732], ["S", "1a", 0.2873, 0.372, 0.1832], ["S", "1a", 0.3479, 0.3088, 0.6533], ["S", "1a", 0.3521, 0.7784, 0.6914], ["S", "1a", 0.4241, 0.8868, 0.2559], ["S", "1a", 0.812, 0.7776, 0.6268], ["S", "1a", 0.8255, 0.7899, 0.1558], ["S", "1a", 0.8793, 0.3556, 0.2738], ["S", "1a", 0.929, 0.3911, 0.7578]], "relaxed_in": "r²SCAN", "starting_structure": "a calculated one from the Alexandria database"}, "values": {"host_band_gap_eV": 1.76, "stable_charges": [1, -1], "transition_levels": [{"charges": "+1/-1", "above_valence_band_eV": 1.29, "below_conduction_band_eV": 0.47}], "formation_energy_with_fermi_level_at_valence_band_top_eV": {"+1": 0.42, "-1": 3.0}, "formation_energy_with_fermi_level_in_mid_gap_eV": 1.3, "growth_for_these_energies": {"favours_the_defect": "most", "chemical_potentials_from_elements_at_0_K_eV": {"F": -4.16, "S": -0.38}, "in_equilibrium_with": ["the phases into which the crystal would decompose, in its place", "elemental Ag", "solid YAgS₂ (structure by analogy)", "solid YSF from the Materials Project"]}}, "ground_state": {"method": "r²SCAN", "program": "our DFT code", "energy_above_hull_meV_per_atom": 92, "magnetic_order": "none"}, "notes_on_the_results": {"notes": ["Charges from +1 to −1 were calculated, in a supercell of 64 atoms whose images lie 12.2 Å apart. There, at one mean-value k-point, away from Γ, VASP relaxed 15 defect structures with PBEsol, and then, with r²SCAN, the best at each charge that the defect held. A relaxation stops, often at its first step in the second functional, once it is predicted to gain under 4 meV more in the first or 8 meV in the second, and that gain is counted. One that runs out of steps may have up to 50 meV left. The size correction (after Kumagai and Oba) uses a static permittivity of 10.6 to 13.5 by axis. Of three sites it is on the one that is lowest at a charge of +1, by 0.08 and 0.09 eV in PBEsol. Its other charges were started only there, and on another site its levels may differ. Of the eight sites that S has, only three were calculated.", "Aligned by the mean electrostatic potential, HSE06's valence-band top lies 0.44 eV below r²SCAN's, and its conduction-band bottom 0.18 eV above r²SCAN's, whose gap is 1.14 eV with the supercell's settings. Unless it is said below, a deep level stays put while those edges move, so its depth changes by that edge's shift.", "The level (+1/−1) takes more than one electron at once (negative U), and there the charge 0 lies 0.22 eV higher with its electron self-trapped (and its self-interaction taken out).", "At a charge of +1, it has 1 Ga at 1.96 Å and 1 Y at 2.28 Å, where S had 1 Ga at 2.26 Å, 2 Ag at 2.49 to 2.56 Å and 1 Y at 2.75 Å (of which 2 Ag are now 2.79 to 3.86 Å away), and lies 0.8 Å off the site. At a charge of −1, it has 1 Y at 2.10 Å and 1 Ga at 2.17 Å, where S had 1 Ga at 2.26 Å, 2 Ag at 2.49 to 2.56 Å and 1 Y at 2.75 Å (of which 2 Ag are now 3.13 to 3.16 Å away), and lies 1.4 Å off the site, and one Ag atom has moved 1.1 Å off its site.", "These energies put the crystal 92 meV per atom above its competing phases of other formulas, so it is taken as level with them, which narrows the chemical potentials' range or fixes them.", "The following capture's numbers are only for information, and aren't settled, since one of its two states is never stable. At a charge of 0 the defect can capture a hole from the valence-band top, which frees 1.51 eV. The atoms then move, by 9.4 amu^½ Å in mass-weighted distance, and give 1.02 eV to phonons, so the emission peaks at 0.49 eV. Of that relaxation, 0.11 eV is the correction for the cell's size, mostly for the ions' polarisation beyond it. The motion and its forces are only those within the cell. By the forces that set off that motion, the phonons' mean energy is 18 meV, and so the Huang–Rhys factor is 55. That makes the band 0.32 eV wide at half its height in the cold, and 0.55 eV at 300 K. The two states' parabolas cross 0.06 eV up, which is the classical barrier to capture without light. Any error in HSE06's gap passes into these energies. This capture is at the level (+1/0), 1.51 eV above the valence-band top and 0.25 eV below the conduction-band bottom. That isn't among the levels above, since the state at a charge of 0 misses being stable by 0.22 eV where it comes nearest. In that state the electron traps itself. 32% of its orbital is on one Ga, with 12% on one Ag and 18% in all on two S nearby. The Ga's bond to F, of 1.96 Å, lengthens by 0.22 Å, and its 3 bonds to S, of 2.24 to 2.30 Å, lengthen by between 0.10 and 0.28 Å. The Ga moves 0.44 Å relative to those neighbours.", "At a charge of −1 at least one starting structure didn't settle, or rearranged the whole cell, and is left out.", "With the Fermi level at the valence-band top, the formation energy is 1.93 eV at a charge of 0. By these runs that charge is never stable.", "F₂ is taken as no richer than at 1000 K and 1 bar, and all else is at 0 K. No growth is in equilibrium with so unstable a crystal. Its own atoms' chemical potentials are on average 0.09 eV higher than those that are used, and one element's may be many times that, which would shift the formation energies, but not the levels."], "on_the_method": {"known_error": "Twenty donors' levels were 0.15 eV from measured ones on average, but the seven deeper than 0.1 eV were 0.4 off and the worst 1.4; formation energies were 0.5 eV off for Schottky and Frenkel pairs, nearly all in halides, and a like calculation of neutral oxygen vacancies was 0.8 eV off."}}, "run_times": {"this_property": ["Our DFT code, r²SCAN single point (16 atoms, 3×3×3 k-mesh): 25 s on 4 vCPUs (Intel Xeon).", "Our DFT code, HSE06 single point (16 atoms, 48 k-points): 3.5 min on 32 vCPUs (Intel Xeon).", "Our DFT code, r²SCAN single point with band energies (16 atoms, 4×4×4 k-mesh, bands at 4 k-points): 21 s on 16 vCPUs (Intel Xeon).", "Our DFT code, r²SCAN DFPT Γ-point phonons, permittivity and Born charges with their ground state (16 atoms, 4×4×4 k-mesh, further k-points of its own for the field's response): 5.7 min on 16 vCPUs (Intel Xeon).", "pydefect, finite-size charge corrections, 17 runs: 2 to 3 s each on 4 vCPUs, summing to 43 s.", "Its runs, timed or not, include those on the perfect crystal, and any on an element, but not those behind its hull of competing phases."]}}